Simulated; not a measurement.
{"formula": "CrNp2Cl8", "space_group": "C2/m", "property": "effective masses", "method": {"name": "r²SCAN+U+rVV10 without spin–orbit coupling or phonons, as the bare bands' conductivity masses, averaged over each edge's carriers at 300 K", "program": "The DFT code and BoltzTraP2 26.3.1"}, "notes": ["A carrier's mass is the harmonic mean over directions.", "The distance to the next band is the least at one k-point, among the states within 0.1 eV of the edge.", "A density-of-states mass is that of one band with both spins which would hold as many carriers.", "The moments are held in their order, which a real crystal may have lost at 300 K. Another order, even of nearly the same energy, can halve or double a heavy mass.", "Values are capped at 50 mₑ. A heavier mass is only rough, and the interpolation's noise can make it far too light.", "These masses can depend strongly on the U, and with the same U two codes differed by a quarter in one of our tests. Real carriers in such a crystal may hop as small polarons, which are left out.", "In reality an actinide's 5f bands are much changed by spin–orbit coupling and by correlation, which are left out, so the figures for any edge that is made of them are only a rough guide.", "The remaining notes are on the crystal's structure and ground state.", "A partly filled 5f shell has several states in r²SCAN, and a calculation can end in one that is up to 0.1 eV per atom above the lowest, with another gap and another ranking of the magnetic orders.", "The ground state's moments on neptunium are the spins alone, without the orbital moments that spin–orbit coupling brings. The real moments on neptunium, and their order, may be quite different, or they may vanish.", "r²SCAN puts the filled 5f levels of neptunium too high and the empty ones too low, so the real gap may be much wider than r²SCAN's, as it was by 1.5 to 2 eV in our tests of three dioxides.", "r²SCAN+U+rVV10 can choose the wrong magnetic order, or give one to a crystal that really has none."], "caution": "Some of these results are doubtful; see the notes after them.", "structure": {"cell": {"a": 19.519, "b": 3.975, "c": 7.295, "beta": 95.48}, "sites": [["Cr", "2a", 0, 0, 0], ["Np", "4i", 0.3475, 0, 0.671], ["Cl", "4i", 0.1038, 0, 0.535], ["Cl", "4i", 0.1232, 0, 0.0313], ["Cl", "4i", 0.2585, 0, 0.312], ["Cl", "4i", 0.4917, 0, 0.7718]], "relaxed_in": "r²SCAN+U+rVV10 (U = 1 eV on Cr)", "starting_structure": "a calculated one from the Alexandria database"}, "values": {"electron_mass_mₑ": 28, "electron_masses_by_direction_mₑ": {"along b": 22, "at 4° from c": 27, "at 4° from the normal to the bc plane": 43}, "electron_mass_within_layers_mₑ": 28, "electron_density_of_states_mass_mₑ": 9.1, "effective_density_of_conduction_states_at_300_K_per_cm3": 6.9e+20, "conduction_bottom_at": "Γ", "distance_to_the_next_conduction_band_of_its_spin_eV": 0.92, "distance_to_the_conduction_bottom_of_the_other_spin_eV": 0.22, "hole_mass_mₑ": 4.7, "hole_masses_by_direction_mₑ": {"along b": 1.6, "at 16° from the normal to the ab plane": "over 50", "at 16° from a": "over 50"}, "hole_mass_within_layers_mₑ": 3.1, "hole_density_of_states_mass_mₑ": 5.6, "effective_density_of_valence_states_at_300_K_per_cm3": 3.3e+20, "valence_top_at": "Γ", "distance_to_the_next_valence_band_of_its_spin_eV": 1.23, "distance_to_the_valence_top_of_the_other_spin_eV": 0.36}, "ground_state": {"method": "r²SCAN+U+rVV10", "program": "dft", "energy_above_hull_meV_per_atom": 58, "magnetic_order": "ferrimagnetic", "kind_of_order_is_decided_in_this_method": false}, "notes_on_the_results": {"notes": ["Holes, whose edge lies at Γ: 1.58 mₑ along b, 1100 at 16° from the normal to the ab plane and 3200 at 16° from a, with a harmonic mean of 4.73. Within the layers the mass runs from 1.58 mₑ along b to 1400 at 18° from [101], with a harmonic mean of 3.15, or 3.06 with the heavier counted as 50. Their density-of-states mass, that of one band with both spins which would hold as many carriers as all their valleys do, is 5.61 mₑ. At the edge's own wavevector, the next band of its spin lies 1.47 eV lower. Among the states within 0.1 eV of the edge, that vertical distance falls to about 1.23 eV. The other spin's edge lies about 0.36 eV lower.", "The gap of these bands, 1.20 eV, is well under HSE06's, 2.80, so their edges may be other states than the real ones, or have other shapes.", "The remaining notes are on the crystal's structure and ground state.", "The magnetic order is undecided, since the lowest states are too close to rank with confidence."], "on_the_method": {"known_error": "We have no test on magnets or on bands as narrow as its electrons' and holes', whose masses depend strongly on the functional and the U, and whose real carriers often hop as small polarons."}}, "run_times": {"this_property": ["r²SCAN+U+rVV10 single point with band energies, 5 runs (11 atoms, 150 k-points, spin-polarised): from 60 s (bands at 64 k-points) to 2.6 min (bands at 320 k-points) on 16 vCPUs (Intel Xeon), summing to 8.6 min.", "BoltzTraP2, band interpolation and Boltzmann transport (11 atoms, 11 bands, 433 irreducible k-points): 8 s on 4 vCPUs (AMD EPYC).", "Together these used 2.3 vCPU-hours."]}}